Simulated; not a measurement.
{"formula": "CsPtNpO6", "space_group": "Imma", "property": "Bader charges", "method": {"name": "r²SCAN, with Bader's analysis of the density", "program": "our DFT code", "known_error": "In our tests on over 100 crystals, our DFT code's and VASP's mean charges of an element differed by 0.01 e in the median, and by about 0.3 e at most, in perchlorates, where our DFT code's match a calculation with all the electrons."}, "notes": ["Sites are numbered by element in the order of the structure's list, and are given only where an element's atoms differ by 0.05 e or more.", "A Bader charge is not an oxidation state: in a salt it's usually smaller, and in an alloy it also counts how the atoms share the space.", "Our own script averages the atoms' charges, and gives any maximum of the density on a bond between two like atoms of a non-metal or metalloid to those atoms.", "Electrons between the atoms, as in an electride, count as an atom's unless the density has a maximum there.", "The values leave out spin–orbit coupling.", "The remaining notes are on the crystal's structure and ground state.", "A partly filled 5f shell has several states in r²SCAN, and a calculation can end in one that is up to 0.1 eV per atom above the lowest, with another gap and another ranking of the magnetic orders.", "The ground state's moments on neptunium are the spins alone, without the orbital moments that spin–orbit coupling brings. The real moments on neptunium, and their order, may be quite different, or they may vanish.", "r²SCAN puts the filled 5f levels of neptunium too high and the empty ones too low, which can close a gap, and then makes its magnetic order unreliable.", "Without a U, r²SCAN can turn an insulating oxide or halide with moments into a metal.", "r²SCAN can give a metal moments that are too large, or that the real one lacks, and can choose the wrong order."], "caution": "The crystal's structure or ground state is in some doubt; see the notes after the results.", "structure": {"cell": {"a": 7.174, "b": 7.798, "c": 10.568}, "sites": [["Cs", "4e", 0, 0.25, 0.6199], ["Pt", "4c", 0.25, 0.25, 0.25], ["Np", "4a", 0, 0, 0], ["O", "4e", 0, 0.25, 0.3203], ["O", "4e", 0, 0.25, 0.9255], ["O", "16j", 0.1972, 0.0673, 0.1249]], "relaxed_in": "r²SCAN", "starting_structure": "a calculated one from the Alexandria database"}, "values": {"mean_charges_e": {"Cs": 0.91, "Pt": 1.87, "Np": 2.87, "O": -0.94}, "charges_of_unlike_sites_e": {"O1": -0.79, "O2": -1.06, "O3": -0.95}, "mean_basin_volumes_Å3": {"Cs": 37.0, "Pt": 12.0, "Np": 13.7, "O": 14.2}}, "ground_state": {"method": "r²SCAN", "program": "our DFT code", "energy_above_hull_meV_per_atom": 57, "magnetic_order": "ferrimagnetic"}, "notes_on_the_results": {"notes": ["The remaining notes are on the crystal's structure and ground state.", "In its magnetic order, a distortion shifts atoms by up to 0.02 Å, which is averaged out in the structure that is given."]}, "run_times": {"this_property": ["Our DFT code, r²SCAN single point with Bader charges (36 atoms, 192 k-points, spin-polarised): 6.5 min on 16 vCPUs (Intel Xeon)."]}}